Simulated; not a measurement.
{"series": "Responses to fields and strains: Hf0.5Zr0.5O2 with 1 X on cation sites and 1 F on anion sites, in a cell of 32 formula units, stress-free", "what_changes": "the element X", "about": "These values are gathered from the members' own records, and the series may have further members that aren't given here. A pair of members is compared in the methods that have both. The methods disagree on it if two put it in opposite orders, each by more than any stated margin, and it's otherwise too close to tell if one is within that margin. Signs are counted likewise. A percentage is null where the mean size is within the margin. Agreement between methods doesn't show that they're right.", "quantities": [{"quantity": "the polar phase's mean static permittivity", "methods_and_checks": ["DFT, for one domain at 0 K, from structures that the learned potential PET-MAD proposed. Each functional has its own relaxations. Against measurements, the static permittivity of stress-free cells in r²SCAN+rVV10 had errors of −31 to +145% (8 values) in HfO2 and its alloys and −11 to +27% (6 values) in ZrO2 and its alloys."], "members": [{"member": "Al", "r²SCAN+rVV10": 22.8, "r²SCAN": 23.5, "PBEsol": 24.1, "LDA": 22.6, "HSE06": 22.7}, {"member": "Ga", "r²SCAN+rVV10": 22.9, "r²SCAN": 23.6, "PBEsol": 24.3, "LDA": 22.9, "HSE06": 22.7}, {"member": "Sc", "r²SCAN+rVV10": 22.6, "r²SCAN": 23.4, "PBEsol": 24.0, "LDA": 22.5, "HSE06": 22.4}, {"member": "Y", "r²SCAN+rVV10": 22.8, "r²SCAN": 23.5, "PBEsol": 24.1, "LDA": 22.6, "HSE06": 22.6}, {"member": "La", "r²SCAN+rVV10": 23.4, "r²SCAN": 24.2, "PBEsol": 24.7, "LDA": 23.2, "HSE06": 23.2}, {"member": "Gd", "r²SCAN+rVV10": 22.9, "r²SCAN": 23.7, "PBEsol": 24.2, "LDA": 22.7, "HSE06": 22.7}], "agreement": {"margin": 0.2, "all methods": {"on_each_member's_sign": {"agree": 6, "disagree": 0}, "on_each_pair's_order": {"agree": 5, "disagree": 0, "too_close_to_tell": 10}}, "r²SCAN against r²SCAN+rVV10": {"on_each_member's_sign": {"agree": 6, "disagree": 0}, "on_each_pair's_order": {"agree": 6, "disagree": 0, "too_close_to_tell": 9}, "mean_difference": 0.75, "mean_absolute_difference_as_percent_of_the_mean_size": 3.3, "mean_absolute_difference_in_changes_between_members_as_percent_of_their_mean_size": 20.5}, "PBEsol against r²SCAN+rVV10": {"on_each_member's_sign": {"agree": 6, "disagree": 0}, "on_each_pair's_order": {"agree": 6, "disagree": 0, "too_close_to_tell": 9}, "mean_difference": 1.33, "mean_absolute_difference_as_percent_of_the_mean_size": 5.8, "mean_absolute_difference_in_changes_between_members_as_percent_of_their_mean_size": 18.2}, "LDA against r²SCAN+rVV10": {"on_each_member's_sign": {"agree": 6, "disagree": 0}, "on_each_pair's_order": {"agree": 6, "disagree": 0, "too_close_to_tell": 9}, "mean_difference": -0.15, "mean_absolute_difference_as_percent_of_the_mean_size": 0.7, "mean_absolute_difference_in_changes_between_members_as_percent_of_their_mean_size": 29.5}, "HSE06 against r²SCAN+rVV10": {"on_each_member's_sign": {"agree": 6, "disagree": 0}, "on_each_pair's_order": {"agree": 7, "disagree": 0, "too_close_to_tell": 8}, "mean_difference": -0.183, "mean_absolute_difference_as_percent_of_the_mean_size": 0.8, "mean_absolute_difference_in_changes_between_members_as_percent_of_their_mean_size": 11.4}}}, {"quantity": "the polar phase's e33, in C/m²", "methods_and_checks": ["DFT, for one domain at 0 K, from structures that the learned potential PET-MAD proposed. Each functional has its own relaxations. Signs are for an axis along the polarisation, as counted from the fluorite structure. This quantity wasn't checked against measurements in HfO2 or ZrO2."], "members": [{"member": "Al", "r²SCAN+rVV10": -1.52, "r²SCAN": -1.39, "PBEsol": -1.45, "LDA": -1.62, "HSE06": -1.37}, {"member": "Ga", "r²SCAN+rVV10": -1.56, "r²SCAN": -1.42, "PBEsol": -1.49, "LDA": -1.66, "HSE06": -1.39}, {"member": "Sc", "r²SCAN+rVV10": -1.46, "r²SCAN": -1.31, "PBEsol": -1.38, "LDA": -1.55, "HSE06": -1.29}, {"member": "Y", "r²SCAN+rVV10": -1.5, "r²SCAN": -1.35, "PBEsol": -1.4, "LDA": -1.58, "HSE06": -1.31}, {"member": "La", "r²SCAN+rVV10": -1.6, "r²SCAN": -1.45, "PBEsol": -1.49, "LDA": -1.67, "HSE06": -1.4}, {"member": "Gd", "r²SCAN+rVV10": -1.53, "r²SCAN": -1.38, "PBEsol": -1.43, "LDA": -1.61, "HSE06": -1.34}], "agreement": {"margin": 0.015, "all methods": {"on_each_member's_sign": {"agree": 6, "disagree": 0}, "on_each_pair's_order": {"agree": 13, "disagree": 0, "too_close_to_tell": 2}}, "r²SCAN against r²SCAN+rVV10": {"on_each_member's_sign": {"agree": 6, "disagree": 0}, "on_each_pair's_order": {"agree": 14, "disagree": 0, "too_close_to_tell": 1}, "mean_difference": 0.145, "mean_absolute_difference_as_percent_of_the_mean_size": 9.5, "mean_absolute_difference_in_changes_between_members_as_percent_of_their_mean_size": 14.6}, "PBEsol against r²SCAN+rVV10": {"on_each_member's_sign": {"agree": 6, "disagree": 0}, "on_each_pair's_order": {"agree": 13, "disagree": 0, "too_close_to_tell": 2}, "mean_difference": 0.0883, "mean_absolute_difference_as_percent_of_the_mean_size": 5.8, "mean_absolute_difference_in_changes_between_members_as_percent_of_their_mean_size": 34.8}, "LDA against r²SCAN+rVV10": {"on_each_member's_sign": {"agree": 6, "disagree": 0}, "on_each_pair's_order": {"agree": 13, "disagree": 0, "too_close_to_tell": 2}, "mean_difference": -0.0867, "mean_absolute_difference_as_percent_of_the_mean_size": 5.7, "mean_absolute_difference_in_changes_between_members_as_percent_of_their_mean_size": 24.7}, "HSE06 against r²SCAN+rVV10": {"on_each_member's_sign": {"agree": 6, "disagree": 0}, "on_each_pair's_order": {"agree": 13, "disagree": 0, "too_close_to_tell": 2}, "mean_difference": 0.178, "mean_absolute_difference_as_percent_of_the_mean_size": 11.7, "mean_absolute_difference_in_changes_between_members_as_percent_of_their_mean_size": 37.1}}}, {"quantity": "the polar phase's d33 with its plane clamped, in pm/V", "methods_and_checks": ["DFT, for one domain at 0 K, from structures that the learned potential PET-MAD proposed. Each functional has its own relaxations. Signs are for an axis along the polarisation, as counted from the fluorite structure. This quantity wasn't checked against measurements in HfO2 or ZrO2."], "members": [{"member": "Al", "r²SCAN+rVV10": -3.91, "r²SCAN": -3.56, "PBEsol": -3.86, "LDA": -4.18, "HSE06": -3.42}, {"member": "Ga", "r²SCAN+rVV10": -4.01, "r²SCAN": -3.62, "PBEsol": -3.97, "LDA": -4.28, "HSE06": -3.46}, {"member": "Sc", "r²SCAN+rVV10": -3.75, "r²SCAN": -3.35, "PBEsol": -3.69, "LDA": -4.02, "HSE06": -3.21}, {"member": "Y", "r²SCAN+rVV10": -3.9, "r²SCAN": -3.47, "PBEsol": -3.79, "LDA": -4.13, "HSE06": -3.28}, {"member": "La", "r²SCAN+rVV10": -4.31, "r²SCAN": -3.84, "PBEsol": -4.13, "LDA": -4.49, "HSE06": -3.6}, {"member": "Gd", "r²SCAN+rVV10": -4.03, "r²SCAN": -3.59, "PBEsol": -3.9, "LDA": -4.24, "HSE06": -3.38}], "agreement": {"margin": 0.05, "all methods": {"on_each_member's_sign": {"agree": 6, "disagree": 0}, "on_each_pair's_order": {"agree": 11, "disagree": 0, "too_close_to_tell": 4}}, "r²SCAN against r²SCAN+rVV10": {"on_each_member's_sign": {"agree": 6, "disagree": 0}, "on_each_pair's_order": {"agree": 12, "disagree": 0, "too_close_to_tell": 3}, "mean_difference": 0.413, "mean_absolute_difference_as_percent_of_the_mean_size": 10.4, "mean_absolute_difference_in_changes_between_members_as_percent_of_their_mean_size": 23.7}, "PBEsol against r²SCAN+rVV10": {"on_each_member's_sign": {"agree": 6, "disagree": 0}, "on_each_pair's_order": {"agree": 12, "disagree": 0, "too_close_to_tell": 3}, "mean_difference": 0.095, "mean_absolute_difference_as_percent_of_the_mean_size": 2.4, "mean_absolute_difference_in_changes_between_members_as_percent_of_their_mean_size": 30.1}, "LDA against r²SCAN+rVV10": {"on_each_member's_sign": {"agree": 6, "disagree": 0}, "on_each_pair's_order": {"agree": 13, "disagree": 0, "too_close_to_tell": 2}, "mean_difference": -0.238, "mean_absolute_difference_as_percent_of_the_mean_size": 6.0, "mean_absolute_difference_in_changes_between_members_as_percent_of_their_mean_size": 20.4}, "HSE06 against r²SCAN+rVV10": {"on_each_member's_sign": {"agree": 6, "disagree": 0}, "on_each_pair's_order": {"agree": 11, "disagree": 0, "too_close_to_tell": 4}, "mean_difference": 0.593, "mean_absolute_difference_as_percent_of_the_mean_size": 14.9, "mean_absolute_difference_in_changes_between_members_as_percent_of_their_mean_size": 45.6}}}, {"quantity": "the tetragonal phase's mean static permittivity", "methods_and_checks": ["DFT, for one domain at 0 K, from structures that the learned potential PET-MAD proposed. Each functional has its own relaxations. Against measurements, the static permittivity of stress-free cells in r²SCAN+rVV10 had errors of −31 to +145% (8 values) in HfO2 and its alloys and −11 to +27% (6 values) in ZrO2 and its alloys."], "members": [{"member": "Al", "note": "In r²SCAN and HSE06 the tetragonal cell has distorted with the cell's own period, and only 45 to 55% of the Hf and Zr that could have eight bonds keep them. That can halve its permittivity. The other methods are in a less distorted form.", "r²SCAN+rVV10": 57.0, "r²SCAN": 34.3, "PBEsol": 59.1, "LDA": 41.8, "HSE06": 29.3}, {"member": "Ga", "note": "In r²SCAN and HSE06 the tetragonal cell has distorted with the cell's own period, and only 45 to 52% of the Hf and Zr that could have eight bonds keep them. That can halve its permittivity. The other methods are in a less distorted form.", "r²SCAN+rVV10": 57.3, "r²SCAN": 31.6, "PBEsol": 61.5, "LDA": 45.6, "HSE06": 28.2}, {"member": "Sc", "r²SCAN+rVV10": 66.1, "r²SCAN": 91.0, "PBEsol": 68.8, "LDA": 47.6, "HSE06": 69.4}, {"member": "Y", "r²SCAN+rVV10": 62.9, "r²SCAN": 87.8, "PBEsol": 66.4, "LDA": 45.9, "HSE06": 71.7}, {"member": "La", "note": "In HSE06 the tetragonal cell has distorted with the cell's own period, and only 48% of the Hf and Zr that could have eight bonds keep them. That can halve its permittivity. The other methods are in a less distorted form.", "r²SCAN+rVV10": 62.2, "r²SCAN": 70.8, "PBEsol": 65.9, "LDA": 46.7, "HSE06": 36.4}, {"member": "Gd", "r²SCAN+rVV10": 66.0, "r²SCAN": 88.9, "PBEsol": 69.7, "LDA": 46.8, "HSE06": 73.3}], "agreement": {"margin": 0.5, "all methods": {"on_each_member's_sign": {"agree": 6, "disagree": 0}, "on_each_pair's_order": {"agree": 9, "disagree": 4, "too_close_to_tell": 2}}, "r²SCAN against r²SCAN+rVV10": {"on_each_member's_sign": {"agree": 6, "disagree": 0}, "on_each_pair's_order": {"agree": 13, "disagree": 0, "too_close_to_tell": 2}, "mean_difference": 5.48, "mean_absolute_difference_as_percent_of_the_mean_size": 34.9, "mean_absolute_difference_in_changes_between_members_as_percent_of_their_mean_size": 567.2}, "PBEsol against r²SCAN+rVV10": {"on_each_member's_sign": {"agree": 6, "disagree": 0}, "on_each_pair's_order": {"agree": 12, "disagree": 0, "too_close_to_tell": 3}, "mean_difference": 3.32, "mean_absolute_difference_as_percent_of_the_mean_size": 5.4, "mean_absolute_difference_in_changes_between_members_as_percent_of_their_mean_size": 18.9}, "LDA against r²SCAN+rVV10": {"on_each_member's_sign": {"agree": 6, "disagree": 0}, "on_each_pair's_order": {"agree": 10, "disagree": 1, "too_close_to_tell": 4}, "mean_difference": -16.2, "mean_absolute_difference_as_percent_of_the_mean_size": 26.1, "mean_absolute_difference_in_changes_between_members_as_percent_of_their_mean_size": 67.6}, "HSE06 against r²SCAN+rVV10": {"on_each_member's_sign": {"agree": 6, "disagree": 0}, "on_each_pair's_order": {"agree": 12, "disagree": 1, "too_close_to_tell": 2}, "mean_difference": -10.5, "mean_absolute_difference_as_percent_of_the_mean_size": 27.5, "mean_absolute_difference_in_changes_between_members_as_percent_of_their_mean_size": 447.6}}}, {"quantity": "the monoclinic phase's mean static permittivity", "methods_and_checks": ["DFT, for one domain at 0 K, from structures that the learned potential PET-MAD proposed. Each functional has its own relaxations. Against measurements, the static permittivity of stress-free cells in r²SCAN+rVV10 had errors of −31 to +145% (8 values) in HfO2 and its alloys and −11 to +27% (6 values) in ZrO2 and its alloys."], "members": [{"member": "Al", "r²SCAN+rVV10": 18.2, "r²SCAN": 18.6, "PBEsol": 19.1, "LDA": 18.2, "HSE06": 17.8}, {"member": "Ga", "r²SCAN+rVV10": 18.3, "r²SCAN": 18.6, "PBEsol": 19.2, "LDA": 18.3, "HSE06": 17.9}, {"member": "Sc", "r²SCAN+rVV10": 18.3, "r²SCAN": 18.7, "PBEsol": 19.2, "LDA": 18.3, "HSE06": 17.9}, {"member": "Y", "r²SCAN+rVV10": 18.3, "r²SCAN": 18.7, "PBEsol": 19.2, "LDA": 18.3, "HSE06": 18.0}, {"member": "La", "r²SCAN+rVV10": 18.8, "r²SCAN": 19.2, "PBEsol": 19.7, "LDA": 18.7, "HSE06": 18.5}, {"member": "Gd", "r²SCAN+rVV10": 18.4, "r²SCAN": 18.8, "PBEsol": 19.3, "LDA": 18.3, "HSE06": 18.1}], "agreement": {"margin": 0.2, "all methods": {"on_each_member's_sign": {"agree": 6, "disagree": 0}, "on_each_pair's_order": {"agree": 5, "disagree": 0, "too_close_to_tell": 10}}, "r²SCAN against r²SCAN+rVV10": {"on_each_member's_sign": {"agree": 6, "disagree": 0}, "on_each_pair's_order": {"agree": 5, "disagree": 0, "too_close_to_tell": 10}, "mean_difference": 0.383, "mean_absolute_difference_as_percent_of_the_mean_size": 2.1, "mean_absolute_difference_in_changes_between_members_as_percent_of_their_mean_size": 15.2}, "PBEsol against r²SCAN+rVV10": {"on_each_member's_sign": {"agree": 6, "disagree": 0}, "on_each_pair's_order": {"agree": 5, "disagree": 0, "too_close_to_tell": 10}, "mean_difference": 0.9, "mean_absolute_difference_as_percent_of_the_mean_size": 4.9, "mean_absolute_difference_in_changes_between_members_as_percent_of_their_mean_size": 0.0}, "LDA against r²SCAN+rVV10": {"on_each_member's_sign": {"agree": 6, "disagree": 0}, "on_each_pair's_order": {"agree": 5, "disagree": 0, "too_close_to_tell": 10}, "mean_difference": -0.0333, "mean_absolute_difference_as_percent_of_the_mean_size": 0.2, "mean_absolute_difference_in_changes_between_members_as_percent_of_their_mean_size": 24.2}, "HSE06 against r²SCAN+rVV10": {"on_each_member's_sign": {"agree": 6, "disagree": 0}, "on_each_pair's_order": {"agree": 5, "disagree": 0, "too_close_to_tell": 10}, "mean_difference": -0.35, "mean_absolute_difference_as_percent_of_the_mean_size": 1.9, "mean_absolute_difference_in_changes_between_members_as_percent_of_their_mean_size": 27.3}}}]}